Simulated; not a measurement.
{"formula": "AsS", "space_group": "C2/m", "property": "Bader charges", "method": {"name": "r²SCAN+rVV10, with Bader's analysis of the density", "program": "our DFT code", "known_error": "In our tests on over 100 crystals, our DFT code's and VASP's mean charges of an element differed by 0.01 e in the median, and by about 0.3 e at most, in perchlorates, where our DFT code's match a calculation with all the electrons."}, "notes": ["A Bader charge is not an oxidation state: in a salt it's usually smaller, and in an alloy it also counts how the atoms share the space.", "Our own script averages the atoms' charges, and gives any maximum of the density on a bond between two like atoms of a non-metal or metalloid to those atoms."], "caution": "The crystal's structure or ground state is in some doubt; see the notes after the results.", "structure": {"cell": {"a": 12.888, "b": 3.338, "c": 4.606, "beta": 100.95}, "sites": [["As", "4i", 0.0848, 0, 0.41], ["S", "4i", 0.3467, 0, 0.272]], "relaxed_in": "r²SCAN+rVV10", "starting_structure": "a calculated one from the Alexandria database"}, "values": {"mean_charges_e": {"As": 0.58, "S": -0.58}, "mean_basin_volumes_Å3": {"As": 22.0, "S": 26.6}}, "ground_state": {"method": "r²SCAN+rVV10", "program": "our DFT code", "energy_above_hull_meV_per_atom": 65, "magnetic_order": "none"}, "notes_on_the_results": {"notes": ["The remaining notes are on the crystal's structure and ground state.", "The crystal lies 65 meV per atom above another structure of this formula, a measured one (COD 4102905) in space group P2_1/c, made of separate As₄S₄ molecules.", "In r²SCAN+rVV10, a gap as narrow as this crystal's is often half the real one, or less."]}, "run_times": {"this_property": ["Our DFT code, r²SCAN+rVV10 single point with Bader charges (4 atoms, 392 k-points): 12 s on 4 vCPUs (AMD EPYC)."]}}